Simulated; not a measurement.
{"formula": "CoZrF6", "space_group": "R-3m", "property": "band gap and magnetic moments under pressure", "method": {"name": "r²SCAN+U (U = 2.3 eV on Co), from cells of slightly less and more volume with the shape and atoms relaxed, at 0 K", "program": "dft", "known_error": "In our tests of r²SCAN on nine mostly stiff crystals without moments, the gap's dE/d ln V was on average 1.0 eV from the measured one and its dE/dP 7 meV per GPa, though a soft crystal's error per GPa can be many times that, and those tests say nothing of a magnet's slopes."}, "notes": ["The remaining notes are on the crystal's structure and ground state.", "In our tests on five chlorides and bromides, the gap in r²SCAN with a U was up to 1.5 eV too narrow. We have tested no fluoride, whose gap may be several eV too narrow.", "r²SCAN+U can choose the wrong magnetic order, or give one to a crystal that really has none.", "With a U, an order of the d orbitals can distort a crystal far more than it really does."], "caution": "Some of these results are doubtful; see the notes after them.", "structure": {"cell": {"a": 5.749, "c": 13.852}, "sites": [["Co", "3a", 0, 0, 0], ["Zr", "3b", 0, 0, 0.5], ["F", "18h", 0.165, 0.835, 0.5838]], "relaxed_in": "r²SCAN+U (U = 2.3 eV on Co)", "starting_structure": "a measured one from the Crystallography Open Database"}, "values": {"gap_slope_with_pressure_meV_per_GPa": null, "gap_slope_with_log_volume_eV": null, "least_direct_gap_slope_with_log_volume_eV": null, "log_moment_slope_with_log_volume": null, "hydrostatic_bulk_modulus_GPa": null}, "ground_state": {"method": "r²SCAN+U", "program": "dft", "energy_above_hull_meV_per_atom": 23, "band_gap_eV": 3.95, "magnetic_order": "antiferromagnetic"}, "notes_on_the_results": {"notes": ["Under pressure the cell's shape doesn't follow smoothly, so the numbers that follow may be far off, and don't count as results. With 2% less and more volume (steps of 0.02 in ln V), and the shape and atoms relaxed, in the same magnetic order, the pressure changes by −0.23 and −1.71 GPa, which is a bulk modulus of 36.9 GPa. Each 1% of volume changes a by 0.27% and c by 0.46%. The r²SCAN+U gap changes by +8 meV when squeezed and by +42 meV when stretched. Those make no single slope. The squeezed side alone gives a dE/d ln V of −0.41 eV and the stretched side 2.10, and neither counts as a result. The least direct gap changes by +12 meV when squeezed and by +43 meV when stretched. Those make no single slope. The squeezed side alone gives a dE/d ln V of −0.61 eV and the stretched side 2.14, and neither counts as a result. The integral of the spin density's size, which is 0.38 μB per atom, changes by +0.02% when squeezed and by −0.01% when stretched, so d ln m/d ln V is −0.01.", "Its elastic constants didn't settle whether the structure is mechanically stable, and these results are for it with its symmetry kept.", "The remaining notes are on the crystal's structure and ground state.", "The crystal's relaxation began in space group Fm-3m with 8 atoms in the primitive cell, and didn't keep that symmetry."]}, "run_times": {"this_property": ["r²SCAN+U relaxation in a fixed cell, 9 runs (16 atoms, 160 k-points, spin-polarised): from 27 s (1 step) to 2.1 min (3 steps) on 16 vCPUs, summing to 8.3 min.", "r²SCAN+U single point with band energies, 3 runs (16 atoms, 160 k-points, spin-polarised): from 16 s (bands at 58 k-points) to 29 s (bands at 59 k-points) on 16 vCPUs (AMD EPYC), summing to 69 s.", "Together these used 2.5 vCPU-hours."]}}